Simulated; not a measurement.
{"formula": "MnPo2O6", "space_group": "P2_1/c", "property": "band gap", "method": {"name": "HSE06, without phonons or spin–orbit coupling, but for the values that name the coupling", "program": "dft", "known_error": "In our tests on 44 magnetic insulators of 3d metals, HSE06 missed the measured gap, mostly an edge of absorption, by 0.7 eV on average, and was usually too wide."}, "notes": ["The least direct gap is taken within one spin.", "HSE06's band edges were sought on its k-mesh, at points where the ground state's bands lie at or near their edges, and where its own levels pointed to a narrower gap. So a place that symmetry doesn't fix is usually taken from those bands, and is only rough.", "Excitations within a partly filled d shell can absorb light far below this gap.", "That is with the moments along c, and is only an estimate, since a magnet's band edges may be other states in the two methods.", "Coordinates of k are in the reciprocal axes of the conventional cell.", "The remaining notes are on the crystal's structure and ground state.", "Nearly all the compounds of Po from which the hull is built are copies of like elements' compounds, so a missing competing phase is likelier than usual.", "r²SCAN+U can choose the wrong magnetic order, or give one to a crystal that really has none."], "structure": {"cell": {"a": 5.212, "b": 6.484, "c": 8.975, "beta": 124.19}, "sites": [["Mn", "2a", 0, 0, 0], ["Po", "4e", 0.3011, 0.1315, 0.7805], ["O", "4e", 0.1436, 0.0688, 0.2389], ["O", "4e", 0.2543, 0.7402, 0.5851], ["O", "4e", 0.334, 0.147, 1.0231]], "relaxed_in": "r²SCAN+U (U = 1.7 eV on Mn)", "starting_structure": "a guess, made by putting other elements into another crystal's structure, with its cell estimated from like compounds, by learned potentials and a fit to DFT's volumes"}, "values": {"band_gap_eV": 3.33, "gap_type": "indirect", "valence_top_at": "near k = (0, 0.28, 0)", "conduction_bottom_at": "Γ", "least_direct_gap_eV": 3.42, "least_direct_gap_at": "Γ", "band_gap_with_spin_orbit_eV": 3.07, "sizes_of_the_largest_moments_within_atomic_spheres_μB": {"Mn": 2.61}}, "ground_state": {"method": "r²SCAN+U", "program": "dft", "energy_above_hull_meV_per_atom": 29, "band_gap_eV": 2.41, "band_gap_with_spin_orbit_eV": 2.16, "magnetic_order": "ferromagnetic"}, "notes_on_the_results": {"notes": ["At their nearest, the two edges' k-points lie 0.27 Å⁻¹ apart.", "Both edges belong to the majority spin.", "The gap with spin–orbit coupling is HSE06's, less the 0.26 eV that the coupling takes from the gap in r²SCAN+U on this structure."]}, "run_times": {"this_property": ["HSE06 single point with band energies (18 atoms, 36 k-points, bands at 10 k-points, spin-polarised): 2.4 min on 16 vCPUs (Intel Xeon)."]}}